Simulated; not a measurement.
{"formula": "Ba2Pd6Sb", "space_group": "C2/m", "property": "relaxed structure and formation energy", "method": {"name": "r²SCAN", "program": "dft", "known_error": "On alloys and other crystals with few anions or none in our tests, it missed measured formation enthalpies by 0.05 eV per atom and volumes by 1.5% on average. Its competing phases and elements may have used any of our builds. Put on one zero, their energies agreed within 0.13 meV per atom in nine of ten, but about one magnetic run in fifty ended in another state."}, "notes": ["A learned potential took the relaxation's first steps, and DFT finished it. No distortion of lower symmetry was looked for, except any that an order of spins or orbitals brings, so the crystal may be unstable against one.", "The values with spin–orbit coupling rest on a further run, with no atom moved. All the others leave it out.", "The hull is built from a list of measured and predicted phases of these elements, in the same method. Most of those were relaxed by a learned potential and then loosely by DFT, which in a few left the potential's cell as it was.", "In our tests the cohesive energies of 22 transition metals missed by 0.4 eV per atom on average, and a compound carries its elements' errors in proportion.", "The states at the Fermi level are averaged over about 0.1 eV.", "A label such as Pd1 counts that element's sites, in the structure's order.", "The formation energy is relative to bcc Ba, fcc Pd (ferromagnetic in r²SCAN, unlike the real metal; the moments lower that metal by about 10 meV per Pd atom) and rhombohedral Sb.", "Our list of phases has no other structure of this formula, so none was compared."], "values": {"formation_energy_eV_per_atom": -0.563, "energy_above_hull_meV_per_atom": 75, "cohesive_energy_eV_per_atom": 4.03, "band_gap_eV": 0.0, "states_at_fermi_level_per_eV_per_atom": 0.6, "unenhanced_sommerfeld_coefficient_mJ_per_K2_per_mol_of_atoms": 1.41, "density_g_per_cm3": 8.94, "volume_Å3_per_atom": 21.37, "magnetic_order": "none", "formation_energy_with_spin_orbit_eV_per_atom": -0.559, "band_gap_with_spin_orbit_eV": 0.0, "states_at_fermi_level_with_spin_orbit_per_eV_per_atom": 0.59, "dimensions_of_bonding": 3, "is_polar": false, "nearest_neighbours_Å": {"Pd–Sb": 2.69, "Ba–Pd": 3.08}, "neighbours": {"Ba": "11 Pd at 3.08 to 3.62 Å and 2 Sb at 3.61 Å [1 more Sb at 3.72 Å]", "Pd1": "1 Sb at 2.70 Å, 7 Pd at 2.81 to 3.18 Å and 3 Ba (2 at 3.11 and 1 at 3.62 Å)", "Pd2": "1 Sb at 2.69 Å, 6 Pd at 2.72 to 3.18 Å and 4 Ba at 3.08 to 3.53 Å", "Sb": "6 Pd (4 at 2.69 and 2 at 2.70 Å) and 4 Ba at 3.61 Å [2 more Ba at 3.72 Å]"}, "lowest_mixture_of_other_formulas": [{"formula": "BaPd3Sb", "space_group": "I4_1md", "share_of_atoms": 0.556, "formation_energy_eV_per_atom": -0.74, "structure_is_by_analogy": true}, {"formula": "BaPd3", "space_group": "R-3m", "share_of_atoms": 0.444, "formation_energy_eV_per_atom": -0.511, "structure_is_from": "OQMD"}], "energy_above_that_mixture_meV_per_atom": 75}, "structure": {"cell": {"a": 10.49, "b": 5.952, "c": 6.393, "beta": 105.52}, "sites": [["Ba", "4i", 0.368, 0, 0.1853], ["Pd", "4i", 0.1167, 0, 0.6713], ["Pd", "8j", 0.1472, 0.2588, 0.3183], ["Sb", "2a", 0, 0, 0]], "relaxed_in": "r²SCAN", "before_relaxation": {"source": "a calculated one from the Alexandria database", "space_group": "C2/m", "cell": {"a": 10.596, "b": 6.029, "c": 6.438, "beta": 105.56}, "sites": [["Ba", "4i", 0.3665, 0, 0.1804], ["Pd", "4i", 0.117, 0, 0.6738], ["Pd", "8j", 0.1457, 0.2582, 0.3195], ["Sb", "2a", 0, 0, 0]]}}, "notes_on_the_results": {"notes": ["No lower state came from starting with parallel spins."]}, "run_times": {"relaxation_and_ground_state": ["The learned potential PET-MAD, first guess at the structure, which DFT may not use (9 atoms): 14 s on 4 vCPUs (Intel Xeon).", "r²SCAN single point, 2 runs (9 atoms): 12 s (48 k-points, spin-polarised) and 14 s (180 k-points, light settings) on 4 vCPUs (Intel Xeon).", "r²SCAN single point, 3 runs (9 atoms): from 6 s (180 k-points, spin-polarised, light settings) to 14 s (480 k-points) on 16 vCPUs, summing to 29 s.", "r²SCAN relaxation (9 atoms, 200 k-points, 4 steps): 11 s on 16 vCPUs (Intel Xeon).", "r²SCAN single point with band energies (9 atoms, 240 k-points, bands at 334 k-points): 13 s on 16 vCPUs (AMD EPYC).", "r²SCAN single point with density of states (9 atoms, 100 k-points, 800-point k-mesh for the density of states): 8 s on 16 vCPUs (Intel Xeon).", "r²SCAN+SOC single point with density of states (9 atoms, 100 k-points, 800-point k-mesh for the density of states): 48 s on 16 vCPUs (Intel Xeon).", "Together these used 32 vCPU-minutes."]}}